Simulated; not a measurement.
{"formula": "SrFe2Ge2", "space_group": "C2/m", "property": "plasma frequency and Fermi velocity", "method": {"name": "r²SCAN", "program": "The DFT code and BoltzTraP2 26.3.1", "known_error": "In our tests on 28 metals, its plasma frequencies missed the measured ones by 13% in the median and were mostly too high, most of all in the magnets Fe and FeSn, at 1.7 and 2.6 times the measured."}, "notes": ["BoltzTraP2 interpolated the bands from 853 irreducible k-points. The sums over the Fermi surface are at 300 K, without spin–orbit coupling. The plasma frequency is Drude's, unscreened. All electrons are taken to have one mean free path λ, which isn't calculated. Correlations that make electrons heavier are left out.", "These are the figures of the magnetic order that is given, and can change much with that order.", "The remaining notes are on the crystal's structure and ground state.", "r²SCAN puts the magnetic metals Cr, Fe and Co too low in energy beside many of their compounds, so one that has been made can seem unstable, most of all where that element is among its competing phases.", "r²SCAN can give a metal moments that are too large, or that the real one lacks, and can choose the wrong order."], "caution": "The crystal's structure or ground state is in some doubt; see the notes after the results.", "structure": {"cell": {"a": 11.758, "b": 4.076, "c": 4.111, "beta": 108.71}, "sites": [["Sr", "2a", 0, 0, 0], ["Fe", "4i", 0.2488, 0, 0.7768], ["Ge", "4i", 0.3723, 0, 0.3905]], "relaxed_in": "r²SCAN", "starting_structure": "a calculated one from the Alexandria database"}, "values": {"plasma_frequency_eV": 2.12, "rms_fermi_velocity_1e5_m_per_s": 2.92, "resistivity_times_mean_free_path_1e-16_ohm_m2": 33.2, "lowest_plasma_frequency_eV": 1.52, "highest_plasma_frequency_eV": 2.49, "resistivity_times_mean_free_path_along_best_axis_1e-16_ohm_m2": 26.0, "resistivity_times_mean_free_path_along_worst_axis_1e-16_ohm_m2": 59.6}, "ground_state": {"method": "r²SCAN", "program": "dft", "energy_above_hull_meV_per_atom": 91, "magnetic_order": "antiferromagnetic"}, "notes_on_the_results": {"notes": ["The plasma frequency is 2.49 eV along b, 2.23 at 26° from [10−1] and 1.52 at 27° from [101], with a root mean square of 2.12. On their own k-mesh, these sums have 0.38 states per eV and atom at the Fermi level.", "The resistivity times λ is 26.0 × 10⁻¹⁶ Ω m² along b, 28.5 at 24° from [10−1] and 59.6 at 29° from [101], with a harmonic mean of 33.2.", "The remaining notes are on the crystal's structure and ground state.", "The crystal's relaxation began in space group I4/mmm with 5 atoms in the primitive cell, and didn't keep that symmetry.", "Against the structure on which the magnetic orders were first compared, the lowest one's relaxation strains the crystal by up to 2.0% and shifts atoms by up to 0.12 Å."]}, "run_times": {"this_property": ["r²SCAN single point with band energies, 6 runs (10 atoms, 540 k-points, spin-polarised): from 26 s (bands at 132 k-points) to 2.0 min (bands at 314 k-points) on 16 vCPUs, summing to 5.5 min.", "BoltzTraP2, band interpolation and Boltzmann transport, 3 runs (10 atoms): from 5 s (10 bands, 132 irreducible k-points) to 8 s (12 bands, 853 irreducible k-points) on 4 vCPUs (AMD EPYC), summing to 18 s.", "Together these used 89 vCPU-minutes."]}}